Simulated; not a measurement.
{"material": "Ni2SnP", "space_group": "Pnma (62)", "method": "Plane-wave PAW DFT in our DFT code, on a perfect, fully ordered crystal, which may really be disordered, or stable only at another pressure or temperature. The main method, r²SCAN, relaxed it at 0 K within its space group, and searched its primitive cell for a lower electronic or magnetic state. Its Fermi surface is in r²SCAN, PBEsol, LAK (the meta-GGA of Lebeda, Aschebrock and Kümmel), HSE06 and r²SCAN with spin–orbit coupling, all from that structure and any moments, with no further search. Spin–orbit coupling is left out unless it's named. The interpolated bands were cut into sheets at a row of energies, for a thermal mean at 295 K, and Chambers's formula was summed over the electrons' semiclassical orbits on them, without magnetic breakdown. Except in any section on phonons, the scattering isn't calculated. Every state is assumed to have either the same mean free path λ or the same relaxation time, whose size then cancels from the weak-field Hall coefficient. In r²SCAN, PBEsol, LAK, HSE06 and r²SCAN with spin–orbit coupling the sheets are the program's coarser ones, since the run with the usual ones failed. The Hall tensors for assumed scattering in r²SCAN, PBEsol, LAK, HSE06 and r²SCAN with spin–orbit coupling, at 295 K, and any bands' parts of them, come instead from further runs, in which our own code summed the weak-field limit of Chambers's formula over the sheets' triangles, with no orbits. Those sheets were cut at the usual accuracy, though in PBEsol, LAK, HSE06 and r²SCAN with spin–orbit coupling without the program's optional refinement.", "definitions": "The Hall tensor R is that of E = (R B) × J, and is negative for electrons. Its mean is a third of its trace. The Hall density is 1/|eR|, from that mean, and counts the carriers only for a single round pocket. ρλ is the resistivity times an equal path, and its mean is that of the mean conductivity. The Hall mobility is the size of the mean R over the mean resistivity, so in an anisotropic metal it mixes directions. It's left out where the anisotropy is extreme, or puts it above the mobility for every choice of axes. The ballistic conductance is per area of the named plane. x lies along a, y in the plane of a and b, and z at right angles to both.", "tests": "Our tests, as shares of a Hall tensor's largest component (or of 0.5e-10 m³/C, if that is more), for assumed scattering: in the main method, finer meshes and sheets moved about 4,000 metals' tensors at 0 K by a median 0.3%, about one in 100 by over 10%, and the worst by 56%. Our own sum over the triangles stands in for the orbits where the usual sheets failed, where ρλ differs over tenfold between directions, or where the tensors at 0 and 295 K lie very far apart. In PBEsol, VASP with BoltzTraP2 repeated 131 cells of up to 8 atoms within a median 2.5% for equal paths and 5% for equal times, though a tenth were over about 20% off, and the worst 73%. The finer settings moved the mean transverse magnetoresistance at 100 T nm by a median 0.3% of itself and up to 20%, where it's over 0.001%. HSE06's k-mesh is twice as coarse as the others', and neither it nor the phonons' meshes were tested.", "lab_check": "Our Hall coefficients missed their lab check, which was fixed beforehand for equal paths. In 15 nonmagnetic compounds at room temperature, two of them silicides and none an aluminide, the main method's differed from the measured ones by a median 59%, with one sign wrong, and 5 of 14 elements' signs were wrong too. For equal times the compounds' differed by 57%, with no sign wrong. With the phonons' own scattering they differed by 39%, with no sign wrong, in the 14 that gave a value. Most of the measurements are of films or were read off figures, and three doubtful ones were left out. Other studies of three of our worst misses, which we looked for only afterwards, differ from those used by up to tenfold and lie nearer to ours, so these figures may overstate our errors up to twofold.", "doubts": ["Some of these results are doubtful; see the notes after them."], "with_the_phonons'_scattering": "Its phonons weren't calculated, so its stability is unchecked too.", "Hall_coefficient_at_295_K_for_assumed_scattering_1e-10_m3_C": {"r²SCAN": {"equal_mean_free_paths": {"field along a": 4.06, "field along b": -1.32, "field along c": 1.1, "mean": 1.28}, "equal_relaxation_times": {"field along a": 3.28, "field along b": -0.26, "field along c": 1.95, "mean": 1.66}}, "PBEsol": {"equal_mean_free_paths": {"field along a": 4.14, "field along b": -1.46, "field along c": 0.79, "mean": 1.16}, "equal_relaxation_times": {"field along a": 3.19, "field along b": -0.677, "field along c": 1.7, "mean": 1.4}}, "LAK": {"equal_mean_free_paths": {"field along a": 3.93, "field along b": -0.92, "field along c": 1.6, "mean": 1.54}, "equal_relaxation_times": {"field along a": 3.25, "field along b": 0.417, "field along c": 2.48, "mean": 2.05}}, "HSE06": {"equal_mean_free_paths": {"field along a": 3.72, "field along b": -1.45, "field along c": 1.17, "mean": 1.15}, "equal_relaxation_times": {"field along a": 3.1, "field along b": -0.621, "field along c": 1.53, "mean": 1.33}}, "r²SCAN with spin–orbit coupling": {"equal_mean_free_paths": {"field along a": 4.01, "field along b": -1.01, "field along c": 1.45, "mean": 1.48}, "equal_relaxation_times": {"field along a": 3.27, "field along b": 0.102, "field along c": 2.37, "mean": 1.91}}}, "its_mean_for_equal_paths": {"sign": "All 5 methods with a value have it positive, though they share that assumption.", "range_across_methods_1e-10_m3_C": 0.39, "as_percent_of_their_mean_size": 30.0}, "from_that_mean": {"r²SCAN": {"sign": "as of holes", "Hall_density_1e22_per_cm3": 4.87, "Hall_density_per_atom": 0.707, "Hall_mobility_for_each_nm_of_path_cm2_V_s": 0.836}, "PBEsol": {"sign": "as of holes", "Hall_density_1e22_per_cm3": 5.4, "Hall_density_per_atom": 0.783, "Hall_mobility_for_each_nm_of_path_cm2_V_s": 0.763}, "LAK": {"sign": "as of holes", "Hall_density_1e22_per_cm3": 4.06, "Hall_density_per_atom": 0.589, "Hall_mobility_for_each_nm_of_path_cm2_V_s": 0.988}, "HSE06": {"sign": "as of holes", "Hall_density_1e22_per_cm3": 5.44, "Hall_density_per_atom": 0.789, "Hall_mobility_for_each_nm_of_path_cm2_V_s": 0.749}, "r²SCAN with spin–orbit coupling": {"sign": "as of holes", "Hall_density_1e22_per_cm3": 4.21, "Hall_density_per_atom": 0.61, "Hall_mobility_for_each_nm_of_path_cm2_V_s": 0.95}}, "by_band_in_r²SCAN_for_equal_paths": {"about": "The bands near the Fermi level, upwards in energy, but for those with next to no part. Two that a screw axis sticks together on a face of the zone count as one.", "bands": [{"percent_of_the_conductivity": 11.3, "part_of_the_mean_Hall_coefficient_1e-10_m3_C": 1.69}, {"percent_of_the_conductivity": 23.0, "part_of_the_mean_Hall_coefficient_1e-10_m3_C": 1.13}, {"percent_of_the_conductivity": 36.2, "part_of_the_mean_Hall_coefficient_1e-10_m3_C": -0.738}, {"percent_of_the_conductivity": 28.6, "part_of_the_mean_Hall_coefficient_1e-10_m3_C": -0.317}, {"percent_of_the_conductivity": 1.0, "part_of_the_mean_Hall_coefficient_1e-10_m3_C": -0.488}]}, "magnetoresistance": {"about": "The rise of the resistivity in a field, in % and to no finer than 0.001, for equal paths. It depends only on the field times the path. A mean is over fields and currents along x, y and z. These values have no lab check.", "transverse_mean": {"r²SCAN": {"100 T nm": 3.1, "1000 T nm": 46.0}, "PBEsol": {"100 T nm": 3.3, "1000 T nm": 49.0}, "LAK": {"100 T nm": 2.7, "1000 T nm": 43.0}, "HSE06": {"100 T nm": 2.8, "1000 T nm": 44.0}, "r²SCAN with spin–orbit coupling": {"100 T nm": 3.1, "1000 T nm": 54.0}}, "longitudinal_mean": {"r²SCAN": {"100 T nm": 1.5, "1000 T nm": 16.0}, "PBEsol": {"100 T nm": 1.7, "1000 T nm": 18.0}, "LAK": {"100 T nm": 1.2, "1000 T nm": 14.0}, "HSE06": {"100 T nm": 1.2, "1000 T nm": 15.0}, "r²SCAN with spin–orbit coupling": {"100 T nm": 1.2, "1000 T nm": 13.0}}, "in_r²SCAN_at_100_T_nm": {"field along x": {"current along x": 1.9, "current along y": 1.8, "current along z": 2.9}, "field along y": {"current along x": 2.8, "current along y": 0.94, "current along z": 1.4}, "field along z": {"current along x": 6.8, "current along y": 2.9, "current along z": 1.7}}}, "Fermi_surface": {"r²SCAN": {"rho_lambda_1e-16_ohm_m2": {"along a": 19.5, "along b": 9.57, "along c": 25.0, "mean": 15.3}, "mean_speed_1e5_m_s": 6.4, "ballistic_conductance_1e15_S_m2": {"(001)": 0.341, "(100)": 0.393, "(010)": 0.618, "(110)": 0.627, "(101)": 0.354, "(011)": 0.572, "(111)": 0.573}}, "PBEsol": {"rho_lambda_1e-16_ohm_m2": {"along a": 19.2, "along b": 9.46, "along c": 25.0, "mean": 15.2}, "mean_speed_1e5_m_s": 5.99, "ballistic_conductance_1e15_S_m2": {"(001)": 0.344, "(100)": 0.397, "(010)": 0.627, "(110)": 0.634, "(101)": 0.358, "(011)": 0.577, "(111)": 0.578}}, "LAK": {"rho_lambda_1e-16_ohm_m2": {"along a": 19.9, "along b": 9.72, "along c": 25.2, "mean": 15.6}, "mean_speed_1e5_m_s": 6.44, "ballistic_conductance_1e15_S_m2": {"(001)": 0.335, "(100)": 0.388, "(010)": 0.607, "(110)": 0.616, "(101)": 0.347, "(011)": 0.565, "(111)": 0.565}}, "HSE06": {"rho_lambda_1e-16_ohm_m2": {"along a": 19.6, "along b": 9.64, "along c": 24.3, "mean": 15.3}, "mean_speed_1e5_m_s": 8.55, "ballistic_conductance_1e15_S_m2": {"(001)": 0.345, "(100)": 0.397, "(010)": 0.614, "(110)": 0.624, "(101)": 0.358, "(011)": 0.572, "(111)": 0.573}}, "r²SCAN with spin–orbit coupling": {"rho_lambda_1e-16_ohm_m2": {"along a": 20.6, "along b": 9.67, "along c": 25.0, "mean": 15.6}, "mean_speed_1e5_m_s": 6.25, "ballistic_conductance_1e15_S_m2": {"(001)": 0.335, "(100)": 0.373, "(010)": 0.609, "(110)": 0.617, "(101)": 0.348, "(011)": 0.565, "(111)": 0.565}}}, "at_0_K": {"Hall_coefficient_1e-10_m3_C": {"r²SCAN": {"equal_mean_free_paths": {"field along a": 4.16, "field along b": -1.31, "field along c": 0.649, "mean": 1.16}, "equal_relaxation_times": {"field along a": 3.35, "field along b": -0.353, "field along c": 1.73, "mean": 1.57}}}, "largest_change_of_a_component_with_finer_meshes_and_sheets_in_r²SCAN": {"equal_mean_free_paths": {"1e-10_m3_C": 0.008, "percent_of_the_largest_component": 0.2}, "equal_relaxation_times": {"1e-10_m3_C": 0.006, "percent_of_the_largest_component": 0.2}}}, "copper_calculated_likewise": {"Hall_coefficient_at_295_K_1e-10_m3_C": {"with_the_phonons'_scattering": {"r²SCAN": -0.399, "PBEsol": -0.389, "RPBE": -0.477}, "equal_mean_free_paths": {"r²SCAN": -0.357, "PBEsol": -0.358, "LAK": -0.35, "HSE06": -0.375}, "equal_relaxation_times": {"r²SCAN": -0.452, "PBEsol": -0.453, "LAK": -0.444, "HSE06": -0.472}}, "transverse_magnetoresistance_at_100_T_nm_percent": {"r²SCAN": 0.027, "PBEsol": 0.027, "LAK": 0.027, "HSE06": 0.028}}, "structure_in_r²SCAN": {"conventional_cell": {"lengths_A": [12.9335, 3.5561, 5.0449], "angles_deg": [90.0, 90.0, 90.0]}, "primitive_vectors_A": [[12.9335, 0.0, 0.0], [0.0, 3.5561, 0.0], [0.0, 0.0, 5.0449]], "fractional_sites": [["Ni", 0.0793, 0.25, 0.014], ["Ni", 0.4207, 0.75, 0.514], ["Ni", 0.9207, 0.75, 0.986], ["Ni", 0.5793, 0.25, 0.486], ["Ni", 0.1134, 0.25, 0.5005], ["Ni", 0.3866, 0.75, 0.0005], ["Ni", 0.8866, 0.75, 0.4995], ["Ni", 0.6134, 0.25, 0.9995], ["Sn", 0.2942, 0.25, 0.2896], ["Sn", 0.2058, 0.75, 0.7896], ["Sn", 0.7058, 0.75, 0.7104], ["Sn", 0.7942, 0.25, 0.2104], ["P", 0.4576, 0.25, 0.7863], ["P", 0.0424, 0.75, 0.2863], ["P", 0.5424, 0.75, 0.2137], ["P", 0.9576, 0.25, 0.7137]]}, "notes_on_the_results": {"doubts": ["In HSE06 the program warned of a possible lower state, with a gap or unpaired spins, though true metals can get that warning too. None was searched for.", "In r²SCAN its ρλ differs 2.6-fold between directions, so a polycrystal's Hall coefficient can lie far from this mean."]}, "run_times": ["r²SCAN relaxation of the crystal, with a search for lower electronic states, in our DFT code (16 atoms): 272 s on 32 vCPUs (Intel Xeon).", "r²SCAN Fermi sheets at 295 K, with their orbits in a magnetic field, in our DFT code, in which at least one calculation stopped for want of memory: 212 s on 16 vCPUs (AMD EPYC).", "r²SCAN Fermi sheets at 295 K, with their orbits in a magnetic field, in our DFT code (16 atoms): 140 s on 16 vCPUs (AMD EPYC).", "r²SCAN Fermi sheets at 0 K, with their orbits in a magnetic field, in our DFT code, 2 runs (16 atoms): 184 to 204 s each on 16 vCPUs (AMD EPYC, AMD EPYC 9755).", "PBEsol Fermi sheets at 295 K, with their orbits in a magnetic field, in our DFT code, in which at least one calculation stopped for want of memory: 286 s on 16 vCPUs (Intel Xeon).", "PBEsol Fermi sheets at 295 K, with their orbits in a magnetic field, in our DFT code (16 atoms): 89 s on 16 vCPUs (AMD EPYC).", "LAK Fermi sheets at 295 K, with their orbits in a magnetic field, in our DFT code, in which at least one calculation stopped for want of memory: 186 s on 16 vCPUs (AMD EPYC).", "LAK Fermi sheets at 295 K, with their orbits in a magnetic field, in our DFT code (16 atoms): 153 s on 16 vCPUs (AMD EPYC 9755).", "HSE06 Fermi sheets at 295 K, with their orbits in a magnetic field, in our DFT code, in which at least one calculation stopped for want of memory: 266 s on 16 vCPUs (AMD EPYC).", "HSE06 Fermi sheets at 295 K, with their orbits in a magnetic field, in our DFT code (16 atoms): 168 s on 16 vCPUs (Intel Xeon).", "r²SCAN with spin–orbit coupling Fermi sheets at 295 K, with their orbits in a magnetic field, in our DFT code, in which at least one calculation stopped for want of memory: 1,081 s on 16 vCPUs (Intel Xeon).", "r²SCAN with spin–orbit coupling Fermi sheets at 295 K, with their orbits in a magnetic field, in our DFT code (16 atoms): 282 s on 16 vCPUs (Intel Xeon).", "r²SCAN Fermi sheets at 295 K, for the sum over their triangles, in our DFT code (16 atoms): 911 s on 16 vCPUs (AMD EPYC).", "PBEsol Fermi sheets at 295 K, for the sum over their triangles, in our DFT code (16 atoms): 226 s on 16 vCPUs (Intel Xeon).", "LAK Fermi sheets at 295 K, for the sum over their triangles, in our DFT code (16 atoms): 294 s on 16 vCPUs (Intel Xeon).", "HSE06 Fermi sheets at 295 K, for the sum over their triangles, in our DFT code (16 atoms): 180 s on 16 vCPUs (AMD EPYC).", "r²SCAN with spin–orbit coupling Fermi sheets at 295 K, for the sum over their triangles, in our DFT code (16 atoms): 215 s on 16 vCPUs (AMD EPYC)."]}